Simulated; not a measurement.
{"formula": "TbDySi2O7", "space_group": "C2", "property": "relaxed structure and formation energy", "method": {"name": "r²SCAN", "program": "our DFT code", "known_error": "On compounds of trivalent lanthanides with 4f in the core in our tests, it missed measured volumes by 1.5% and five formation enthalpies by 0.1 eV per atom on average. Its competing phases and elements may have used any of our builds. Put on one zero, their energies agreed within 0.13 meV per atom in nine of ten, but about one magnetic run in fifty ended in another state."}, "notes": ["A learned potential took the relaxation's first steps, and DFT finished it. No distortion of lower symmetry was looked for, except any that an order of spins or orbitals brings, so the crystal may be unstable against one.", "The hull is built from a list of measured and predicted phases of these elements, in the same method. Most of those were relaxed by a learned potential and then loosely by DFT, which in a few left the potential's cell as it was.", "A label such as O1 counts that element's sites, in the structure's order.", "Our list of phases has no other structure of this formula, so none was compared.", "Tb and Dy are calculated as trivalent, with their 4f electrons held in the core, so those moments and levels are left out. Their PAW files are pslibrary's, regenerated with an added f projector that was set by agreement with VASP.", "Holding 4f in the core leaves false steps in formation energy from one lanthanide to the next. In our tests against measurement, and relative to La₂O₃, the sesquioxides in plain r²SCAN are bound too weakly by 0.4 eV for each Pr, 0.25 for Nd and 0.1 for Sm, and too strongly by up to 0.1 for Tb to Er and 0.2 for Tm. Gd's and Lu's, with 4f in the valence, are 0.15 and 0.2 too weak on that scale. The steps are smaller in alloys. The energy above the hull mostly cancels these steps. A frozen 4f shell overstates the lanthanides' contraction. In our r²SCAN tests against measured cells, insulators' volumes were typically 2% too large with Pr or Nd and 1 to 2% too small with Dy to Tm, against 0.5% too large with Y, La or Lu. Tb's filled 4f level can really lie above the anions' bands, and narrow the gap greatly. Tb₂O₃'s measured optical gap is 3.8 eV (quoted by Gillen et al., arXiv:1208.0503), while in our test HSE06 gave 5.1 with Tb's 4f shell frozen.", "The gap in r²SCAN is usually too narrow, unless a real 4f level lies inside it."], "structure": {"cell": {"a": 6.895, "b": 9.001, "c": 4.736, "beta": 101.68}, "sites": [["Tb", "2a", 0, 0, 0], ["Dy", "2a", 0, 0.3879, 0], ["Si", "4c", 0.2181, 0.6951, 0.4135], ["O", "2b", 0, 0.6992, 0.5], ["O", "4c", 0.1205, 0.1947, 0.2856], ["O", "4c", 0.2342, 0.5458, 0.224], ["O", "4c", 0.2386, 0.8431, 0.2226]], "relaxed_in": "r²SCAN", "before_relaxation": {"source": "a calculated one from the Alexandria database", "space_group": "C2", "cell": {"a": 6.934, "b": 9.096, "c": 4.785, "beta": 101.8}, "sites": [["Tb", "2a", 0, 0, 0], ["Dy", "2a", 0, 0.386, 0], ["Si", "4c", 0.2175, 0.694, 0.4113], ["O", "2b", 0, 0.6975, 0.5], ["O", "4c", 0.1199, 0.1936, 0.287], ["O", "4c", 0.2333, 0.5447, 0.2219], ["O", "4c", 0.2371, 0.8421, 0.2205]]}}, "values": {"formation_energy_eV_per_atom": -3.514, "energy_above_hull_meV_per_atom": 2, "band_gap_eV": 5.36, "gap_is_direct": true, "least_direct_gap_eV": 5.36, "density_g_per_cm3": 5.65, "volume_Å3_per_atom": 13.08, "magnetic_order_without_4f_moments": "none", "dimensions_of_bonding": 3, "is_polar": true, "nearest_neighbours_Å": {"Si–O": 1.62, "Dy–O": 2.25, "Tb–O": 2.26}, "neighbours": {"Tb": "6 O (2 at 2.26, 2 at 2.27 and 2 at 2.33 Å)", "Dy": "6 O (2 at 2.25, 2 at 2.26 and 2 at 2.30 Å)", "Si": "4 O (1 at 1.62, 2 at 1.63 and 1 at 1.64 Å) [SiO₄ tetrahedron]", "O1": "2 Si at 1.64 Å (177° apart)", "O2, O3 and O4": "1 Si at 1.62 to 1.63 Å, 1 Dy at 2.25 to 2.30 Å and 1 Tb at 2.26 to 2.33 Å"}, "shortest_distances_of_other_pairs_Å": {"Si–Si": 3.27, "Dy–Si": 3.49, "Tb–Dy": 3.49, "Tb–Si": 3.5}, "lowest_mixture_of_other_formulas": [{"formula": "Tb2Si2O7", "space_group": "P-1", "share_of_atoms": 0.5, "formation_energy_eV_per_atom": -3.51, "structure_is_from": "the Materials Project"}, {"formula": "Dy2Si2O7", "space_group": "C2/m", "share_of_atoms": 0.5, "formation_energy_eV_per_atom": -3.522, "structure_is_by_analogy": true}], "energy_above_that_mixture_meV_per_atom": 2}, "notes_on_the_results": {"notes": ["Through its 6 O, Tb shares edges with 3 Dy, and corners with 6 Si. Through its 6 O, Dy shares edges with 3 Tb, and corners with 6 Si. Through its 4 O, Si shares corners with 3 Tb, 3 Dy and 1 Si (Si–O–Si 177°).", "The formation energy is relative to hcp Tb (taken without spin, though weak 5d moments would lower that metal by about 20 meV per atom in r²SCAN with 4f frozen), hcp Dy (taken without spin, though weak 5d moments would lower that metal by about 20 meV per atom in r²SCAN with 4f frozen), diamond Si and O₂ molecules.", "The Dy₂Si₂O₇ in the mixture lies 3 meV per atom below a measured form, which is in space group P-1 (COD 2102185).", "No moments survive from a start with parallel spins.", "The band gap is direct, at Γ."]}, "run_times": {"relaxation_and_ground_state": ["The learned potential PET-OMat, first guess at the structure, which DFT may not use (11 atoms): 9 s on 4 vCPUs (Intel Xeon).", "Our DFT code, r²SCAN single point, 2 runs (11 atoms): 25 s (288 k-points) and 27 s (75 k-points, spin-polarised) on 4 vCPUs (Intel Xeon).", "Our DFT code, r²SCAN relaxation (11 atoms, 75 k-points, 5 steps): 17 s on 4 vCPUs (Intel Xeon).", "Our DFT code, r²SCAN single point with band energies (11 atoms, 75 k-points, bands at 129 k-points): 9 s on 16 vCPUs (Intel Xeon).", "Our DFT code, r²SCAN single point with band energies (11 atoms, 75 k-points, bands at 5 k-points): 12 s on 4 vCPUs (Intel Xeon).", "Together these used 8.4 vCPU-minutes."]}}